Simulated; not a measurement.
{"formula": "Ni2RhCu5", "space_group": "C2/m", "property": "electric field gradients and quadrupole couplings", "method": {"name": "r²SCAN", "program": "our DFT code", "known_error": "In our tests on 74 crystals, none a known magnet or with a U, 83 quadrupole couplings lay typically 10% from the measured ones, but small ones can be far off, and in four salts with nearly degenerate d orbitals Fe's Mössbauer splittings were mostly 1.6 to 3 times too large."}, "notes": ["The gradients are for atoms at rest. Vzz is the tensor's principal value of largest size. A coupling is the size of eQVzz/h, for the isotope's tabulated quadrupole moment Q (Stone, IAEA, INDC(NDS)-0833, 2021). A site's number counts its element's sites in the structure's order.", "The gradient at Ni is less sure than the known error says. In our repeats of gradients over 0.3 × 10²¹ V/m² that passed our other checks, our DFT code's and VASP's sizes differed by over a quarter at 17 of 48 sites of Ni and 12 of 44 of Ir, against 4% of all others.", "The gradients are those of the magnetic state, whose order, uneven filling of the orbitals or slight distortion can give a site a gradient or an asymmetry that the structure's symmetry forbids. Where it makes a site's atoms differ, the largest is given. An NQR line leaves out the hyperfine field of that order, which would split it."], "caution": "Some of these results are doubtful; see the notes after them.", "structure": {"cell": {"a": 8.062, "b": 3.579, "c": 7.137, "beta": 116.27}, "sites": [["Ni", "4i", 0.4998, 0, 0.7485], ["Rh", "2a", 0, 0, 0], ["Cu", "2c", 0, 0, 0.5], ["Cu", "4i", 0.2462, 0, 0.8686], ["Cu", "4i", 0.2539, 0, 0.3806]], "relaxed_in": "r²SCAN", "starting_structure": "a calculated one from the Alexandria database"}, "values": {"sites": {"Ni": {"Vzz_1e21_V_per_m2": -1.66, "asymmetry": 0.27, "isotope": "61Ni", "quadrupole_coupling_size_MHz": 6.5, "highest_NQR_line_MHz": 3.29}, "Rh": {"Vzz_1e21_V_per_m2": -3.65, "asymmetry": 0.19}, "Cu1": {"Vzz_1e21_V_per_m2": -0.64, "asymmetry": 0.79, "Vzz_axis": "along b", "isotope": "63Cu", "quadrupole_coupling_size_MHz": 3.41, "highest_NQR_line_MHz": 1.88}, "Cu2": {"Vzz_1e21_V_per_m2": -1.18, "asymmetry": 0.93, "Vzz_axis": "at 48° to its shortest bond (to Cu)", "isotope": "63Cu", "quadrupole_coupling_size_MHz": 6.25, "highest_NQR_line_MHz": 3.55}, "Cu3": {"Vzz_1e21_V_per_m2": -1.01, "asymmetry": 0.66, "Vzz_axis": "at 20° to its shortest bond (to Ni)", "isotope": "63Cu", "quadrupole_coupling_size_MHz": 5.37, "highest_NQR_line_MHz": 2.87}}}, "ground_state": {"method": "r²SCAN", "program": "our DFT code", "energy_above_hull_meV_per_atom": 66, "magnetic_order": "antiferromagnetic", "kind_of_order_is_decided_in_this_method": false}, "notes_on_the_results": {"notes": ["By Löwdin's projections, Cu1's d orbitals hold 9.79 electrons, and dxy + dx²−y² − (dxz + dyz)/2 − dz² is +0.01, with z along the axis of Vzz; Cu2's d orbitals hold 9.73 electrons, and dxy + dx²−y² − (dxz + dyz)/2 − dz² is +0.01, with z along the axis of Vzz; Cu3's d orbitals hold 9.77 electrons, and dxy + dx²−y² − (dxz + dyz)/2 − dz² is +0.02, with z along the axis of Vzz. These counts move charge from anions to cations, so they compare only between sites with like neighbours, and to about 0.03 electron. A positive imbalance makes Vzz more positive, but uneven p orbitals, which aren't counted, often outweigh it.", "At Ni and Rh, a coarser mesh of k-points may change the gradient by up to a quarter, or by 0.04 × 10²¹ V/m² where it is small.", "Where the asymmetry is near 1, Vzz's sign and axis say little.", "The remaining notes are on the crystal's structure and ground state.", "The magnetic order is undecided, since the lowest states are too close to rank with confidence. DFT often gives a metal weak moments that the real one lacks, so this one's may not be real.", "The ground state leaves out spin–orbit coupling, which is strong on Rh, and can change or remove the moments, and with them the order and any gap."]}, "run_times": {"this_property": ["Our DFT code, r²SCAN single point with electric field gradients, 2 runs (16 atoms, spin-polarised): 1.9 min (480 k-points) and 4.7 min (1,152 k-points) on 16 vCPUs (Intel Xeon).", "Our DFT code, r²SCAN single point (16 atoms, 480 k-points, spin-polarised): 2.3 min on 16 vCPUs (Intel Xeon).", "Together these used 2.4 vCPU-hours."]}}